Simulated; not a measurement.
{"formula": "Ca2Mg3In", "space_group": "R-3m", "property": "plasma frequency and Fermi velocity", "method": {"name": "r²SCAN", "program": "Our DFT code and BoltzTraP2 26.3.1", "known_error": "In our tests on 28 metals, its plasma frequencies missed the measured ones by 13% in the median and were mostly too high, most of all in the magnets Fe and FeSn, at 1.7 and 2.6 times the measured."}, "notes": ["BoltzTraP2 interpolated the bands from 1024 irreducible k-points. The sums over the Fermi surface are at 300 K, without spin–orbit coupling. The plasma frequency is Drude's, unscreened. All electrons are taken to have one mean free path λ, which isn't calculated. Correlations that make electrons heavier are left out."], "values": {"plasma_frequency_eV": 4.77, "rms_fermi_velocity_1e5_m_per_s": 6.27, "resistivity_times_mean_free_path_1e-16_ohm_m2": 14.7, "lowest_plasma_frequency_eV": 4.42, "highest_plasma_frequency_eV": 5.41, "resistivity_times_mean_free_path_along_best_axis_1e-16_ohm_m2": 12.3, "resistivity_times_mean_free_path_along_worst_axis_1e-16_ohm_m2": 16.3}, "structure": {"cell": {"a": 6.095, "c": 15.219}, "sites": [["Ca", "6c", 0, 0, 0.3736], ["Mg", "9d", 0.5, 0, 0.5], ["In", "3a", 0, 0, 0]], "relaxed_in": "r²SCAN", "starting_structure": "a calculated one from the Alexandria database"}, "ground_state": {"method": "r²SCAN", "program": "our DFT code", "energy_above_hull_meV_per_atom": 18, "magnetic_order": "none"}, "repeats": [{"of": "a sum over the Fermi surface", "report": ["Fermi surface at 300 K, on the structure that our DFT code relaxed, by BoltzTraP2 on VASP's bands in r²SCAN without spin–orbit coupling.", "The plasma frequency is 4.43 eV in the ab plane and 5.42 along c, with a root mean square of 4.78. The root-mean-square velocity is 6.29 × 10⁵ m/s. On its own k-mesh and at 300 K, this sum has 0.60 states per eV and atom at the Fermi level.", "With one mean free path for all electrons, the resistivity times that path is 16.2 × 10⁻¹⁶ Ω m² in the ab plane and 12.3 along c, with a harmonic mean of 14.7.", "Each run chooses its own uniform k-mesh, which here has 10,648 points, so part of any difference from another run may be the mesh's."], "run_times": {"this_calculation": ["BoltzTraP2, band interpolation and Boltzmann transport, 4 runs (6 atoms, 5 bands): from 8 s (55 irreducible k-points) to 17 s (1,024 irreducible k-points) on 4 vCPUs (AMD EPYC), summing to 44 s."]}}], "notes_on_the_results": {"notes": ["The plasma frequency is 4.42 eV in the ab plane and 5.41 along c, with a root mean square of 4.77. On their own k-mesh, these sums have 0.60 states per eV and atom at the Fermi level.", "The resistivity times λ is 16.3 × 10⁻¹⁶ Ω m² in the ab plane and 12.3 along c, with a harmonic mean of 14.7.", "The remaining notes are on the crystal's structure and ground state.", "The crystal lies 18 meV per atom above another structure of this formula, one from our own calculations in space group P6_3/mmc."]}, "run_times": {"this_property": ["Our DFT code, r²SCAN single point with band energies, 2 runs (6 atoms, 7×7×7 k-mesh): 15 s (bands at 55 k-points) and 22 s (bands at 146 k-points) on 4 vCPUs (AMD EPYC).", "Our DFT code, r²SCAN single point with band energies, 5 runs (6 atoms, 7×7×7 k-mesh): from 8 s (bands at 344 k-points) to 17 s (bands at 320 k-points) on 16 vCPUs (AMD EPYC), summing to 67 s.", "BoltzTraP2, band interpolation and Boltzmann transport, 4 runs (6 atoms): from 7 s (5 bands, 55 irreducible k-points) to 17 s (6 bands, 1,024 irreducible k-points) on 4 vCPUs (AMD EPYC), summing to 45 s.", "Together these used 23 vCPU-minutes."]}}